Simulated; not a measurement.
{"film": "amorphous InGaZnO₄ (cooled at 3 K/ps)", "defect": "an added water molecule", "series": "Water molecules in amorphous InGaZnO₄ (cooled at 3 K/ps), from site to site", "method": "Plane-wave PAW DFT in our DFT code, at the one k-point (¼, ¼, ¼) and at the film's own fixed lattice. r²SCAN found the structures, with the middle of a smooth cutoff at 330 eV in the searches and then at 540 eV. HSE06, DD-PBE0 and HISS are single points at those structures, at 510 eV. DD-PBE0 has 1/ε∞ = 0.275 of exact exchange, by the film's calculated ε∞, and HISS is a double range-separated hybrid. An even number of electrons was relaxed without spin, and then tested for a lower magnetic state in r²SCAN, but not in the hybrids. \"HSE06, relaxed\" is no single point, but has each structure converged again in HSE06. At each charge DFT relaxed starting structures about the site. Where a first round of those gave a form of the wanted sort, with an even number of electrons, a learned potential proposed more. The lowest form of that sort was taken, which needn't be the lowest in the cell. Where hops were searched, it then settled, step by step, into any lower minimum that it reaches with its charge kept, either over less than 0.2 eV or, if that minimum is no hop away, by a way no higher than its lowest hop. The film wasn't annealed about it. Only the neutral molecule was searched, whole or split into two hydroxyls. For those, each H in turn was also tried on every O within 6 Å of the chosen one, so they needn't be neighbours. The first starts lay within about 3.5 Å of the chosen O, and were followed wherever they relaxed to. No dispersion correction was added, which would lower a molecule's energy in the film. Its turning and rattling are treated as harmonic vibrations, which is crude in a wide void. A formation energy counts from the free molecule at rest. The edges are from a 2×2×2 mesh through Γ. Electrons that spread over more than a quarter of the atoms are the band's, and give no value. Atoms' charges and spins, lengths and harmonic wavenumbers are r²SCAN's, the last with all but the defect's own atoms held. A free energy adds the ideal gases, those atoms' modes and an O₂'s spin states, less the chosen O's three modes for each O of the film that those atoms include or replace, and no other change in the film's vibrations or edges. To see whether the glass itself had relaxed, each of r²SCAN's forms was undone and relaxed, which can miss a gain. A form one hop away wasn't, and may include one. It's the end of a hop that was recorded, and others may end lower. In, Ga and Zn count as bonded to O, F or N within 2.65, 2.35 and 2.5 Å, and to Cl within 0.35 more. Two anions are bonded within 2.1 Å, or 2.3 with Cl. A metal's count of O leaves out an added O₂. Its bond to O is broken or made if it passes that length by 0.15 Å on both sides. Coordinates are in Å from the middle of the defect's anions, or from the O that has most of a lone hole, as are a form's distances to the chosen site and to other forms. The film's change leaves out any atom that is added or taken out, with its bonds.", "film's_making": "The film is modelled by 8 cubic, periodic and stoichiometric cells of 168 atoms, with no surface and no hydrogen of their own. A learned potential cooled each from a melt, at 3 K/ps from 1,900 to 700 K, at no pressure. r²SCAN relaxed the cells to zero pressure, though a cube keeps a shear stress of about 1 GPa, and aged them: it put a vacancy (neutral, and +2) or a proton at each O, or a hydride beside each metal atom, relaxed, undid that and relaxed again, and kept any form that was over 0.04 eV lower with no O–O or metal–metal bond. A wider search can still find lower ones. A sputtered or ALD film isn't made so, and its structure may differ.", "known_errors": "At 30 sites of ten such defects in three compositions, r²SCAN's search was repeated with up to twice the starts and other random shakes. Of their 55 forms, 51 kept their energy within 0.05 eV. The other four differed by 0.3 to 0.5 eV (20 to 35% of r²SCAN's mean gap), two each way, so a search can miss a lower form. In cells four times as large, relaxed again in r²SCAN at the lower cutoff and with no new search, 55 formation energies moved by 0.13 eV, and 39 levels by 0.12 (root mean squares; both about 9% of that gap). Those of charged added O, of two holes and of two trapped electrons moved by up to 0.5. At the same structures, 16 r²SCAN levels differed in VASP by 0.04 eV, and 47 formation energies by 0.08 (root mean squares; 3 and 6% of that gap).", "lab_check": "No energy or level of this defect in an amorphous film was compared with a measurement, so those and their trends with composition are unchecked. In crystals, the enthalpies of making Zn(OH)₂, GaOOH and In(OH)₃ from their metals' oxides and water vapour were compared with measured ones, at 298 K and with r²SCAN's harmonic modes. HSE06's were 20% off (0.14 eV for each H₂O; a root mean square), within our bar of 0.2 eV, DD-PBE0's 19%, HISS's 18% and r²SCAN's 6%. HSE06's changes between metals were off by 97% of the measured changes (0.2 eV), which misses our bar of 50%, mostly as it binds GaOOH's water too weakly. The other hybrids' were about as far off, and r²SCAN's by 25%.", "cell": {"atoms": "In24 Ga24 Zn24 O96", "side_Å": 12.95, "film's_density_g/cm³": 5.88}, "site": "cell 2, site 127, an O that was chosen beside its cell's widest void", "cell's_gap_eV": {"r²SCAN": 1.56, "HSE06": 2.73, "DD-PBE0": 3.67, "HISS": 3.66, "HSE06, relaxed": 2.78}, "charges": [{"charge": "0", "starting_structures": "169", "it_is": "two hydroxyls", "its_anions": [{"atom": "O", "its_metals_(and_how_many_O_each_has)": "Ga at 1.90 Å (4 O), In at 2.29 Å (6 O)", "Bader_charge_e": -1.28}, {"atom": "O", "its_metals_(and_how_many_O_each_has)": "Ga at 1.99 Å (5 O), Ga at 2.05 Å (6 O), Zn at 2.21 Å (5 O)", "Bader_charge_e": -1.3}], "hydrogen": [{"nearest_O_Å": 0.972, "next_O_Å": 2.14, "between_those_O_Å": 2.98, "nearest_O's_metals": "Ga at 1.99 Å (5 O), Ga at 2.05 Å (6 O), Zn at 2.21 Å (5 O)", "other_H_Å": 5.995, "Bader_charge_e": 0.61}, {"nearest_O_Å": 0.967, "next_O_Å": 2.45, "between_those_O_Å": 3.02, "nearest_O's_metals": "Ga at 1.90 Å (4 O), In at 2.29 Å (6 O)", "other_H_Å": 5.995, "Bader_charge_e": 0.59}], "from_the_chosen_site_Å": 2.0, "film's_change": {"furthest_move": "In by 0.84 Å", "move_over_0.5_Å": "1 In, 1 O and 1 Ga", "bonds_broken": "1 In–O and 1 Ga–O", "bonds_made": "1 In–O"}, "atoms_within_3.5_Å_xyz": "O -0.13 -0.23 1.66; O 0.06 0.46 -1.94; Ga 1.07 -1.01 -1.50; Ga 1.68 0.04 1.45; O -0.44 -1.98 -1.03; O 2.35 -0.59 -0.17; Zn -1.77 -0.36 -1.76; In -1.08 -2.10 0.96; H -0.38 2.36 -1.05; O -2.66 -0.88 0.15; O 1.81 1.89 1.54; Zn -0.26 2.34 2.17; Zn -3.02 1.07 0.31; O -2.08 2.37 1.35; O 0.96 -3.14 1.11; O -0.96 3.14 -1.11", "its_own_atoms'_wavenumbers_cm⁻¹": [3727, 3613, 919, 864, 735, 573, 499, 428, 372, 310, 303, 226], "formation_energy_eV": {"r²SCAN": -1.31, "HSE06": -0.85, "DD-PBE0": -0.85, "HISS": -0.74, "HSE06, relaxed": -0.85}, "to_add_for_a_free_energy_eV": {"against": "0.01 bar of H₂O", "100 °C": 0.84}, "lowest_form_of_the_other_sort": {"it_is": "a whole molecule", "its_anions": [{"atom": "O", "its_metals_(and_how_many_O_each_has)": "Ga at 2.08 Å (5 O)", "Bader_charge_e": -1.29}], "hydrogen": [{"nearest_O_Å": 1.074, "next_O_Å": 1.4, "between_those_O_Å": 2.47, "nearest_O's_metals": "Ga at 2.08 Å (5 O)", "other_H_Å": 1.571, "Bader_charge_e": 0.63}, {"nearest_O_Å": 0.984, "next_O_Å": 1.86, "between_those_O_Å": 2.7, "nearest_O's_metals": "Ga at 2.08 Å (5 O)", "other_H_Å": 1.571, "Bader_charge_e": 0.62}], "from_the_chosen_site_Å": 2.69, "film's_change": {"furthest_move": "Zn by 0.65 Å", "move_over_0.5_Å": "1 Zn", "bonds_broken": "1 Ga–O and 1 Zn–O", "bonds_made": "1 Zn–O"}, "atoms_within_3.5_Å_xyz": "O 0.00 0.00 0.00; H 0.29 -0.92 0.21; H 0.67 0.21 -0.82; Ga -1.75 -0.07 -1.12; O 1.53 0.34 -1.91; Ga -1.07 1.27 1.83; O 0.87 -2.48 -0.61; O -1.08 -0.49 2.46; O -1.30 1.66 -1.83; O -0.79 -0.87 -2.61; O -2.79 0.87 0.26; Zn 0.35 2.85 -0.67; O -2.35 -1.76 -0.43; O -0.79 2.79 0.83; Zn -2.25 -1.72 1.61; O 0.70 1.48 2.90; In 1.29 -1.72 -2.56; O 2.36 2.40 0.10; Ga 3.04 1.06 -1.10; Zn -0.99 -3.26 -0.44", "its_own_atoms'_wavenumbers_cm⁻¹": [3412, 1883, 1635, 1283, 937, 694, 391, 301, 242], "formation_energy_eV": {"r²SCAN": -0.79, "HSE06": -0.42, "DD-PBE0": -0.44, "HISS": -0.45, "HSE06, relaxed": -0.42}, "to_add_for_a_free_energy_eV": {"against": "0.01 bar of H₂O", "100 °C": 0.83}}}], "two_hydroxyls_over_the_whole_molecule_eV": {"r²SCAN": -0.51, "HSE06": -0.43, "DD-PBE0": -0.41, "HISS": -0.28, "HSE06, relaxed": -0.43}, "note_on_the_runs": "A run of rough relaxations has up to four, with the time of all and the steps of the longest.", "run_times": ["rough r²SCAN relaxations of a search, in our DFT code, 46 runs (168 to 171 atoms): 102 to 1,978 s each on 4 vCPUs (AMD EPYC, Intel Xeon).", "relaxations with a learned potential, and not DFT (171 atoms): 7 s on one shared H100.", "r²SCAN relaxation and single point, in our DFT code, 3 runs (168 to 171 atoms): 178 to 886 s each on 8 vCPUs (AMD EPYC, Intel Xeon).", "single points in HSE06, DD-PBE0, HISS, with the search for lower states, in our DFT code, 2 runs (171 atoms): 45 to 54 s each on one H100.", "HSE06 relaxation and single point, in our DFT code, 2 runs (171 atoms): 25 to 34 s each on one H100.", "r²SCAN force constants by finite differences, in our DFT code, 3 runs (168 to 171 atoms): 197 to 1,918 s each on 8 vCPUs (AMD EPYC, Intel Xeon).", "the molecule H₂O in each method, with its modes, in our DFT code (3 atoms): 227 s on 8 vCPUs (AMD EPYC).", "rough r²SCAN relaxations of a search, in our DFT code (168 atoms): 53 s on 8 vCPUs (AMD EPYC).", "single points in HSE06, DD-PBE0, HISS, with the search for lower states, in our DFT code (168 atoms): 37 s on one H200.", "HSE06 relaxation and single point, in our DFT code (168 atoms): 25 s on one H200.", "single points in r²SCAN, HSE06, DD-PBE0, HISS, with the search for lower states, in our DFT code (168 atoms): 119 s on one H200.", "single points in HSE06, with the search for lower states, in our DFT code (168 atoms): 41 s on one H200."]}